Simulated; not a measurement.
{"formula": "Ba2Bi2S5", "space_group": "C2/m", "property": "electric field gradients and quadrupole couplings", "method": {"name": "r²SCAN+rVV10", "program": "dft", "known_error": "In our tests on 74 crystals, 83 quadrupole couplings of various elements lay typically 10% from the measured ones, and within 25% four times in five, though small ones can be far off."}, "notes": ["The gradients are for atoms at rest. Vzz is the tensor's principal value of largest size. A coupling is the size of eQVzz/h, for the isotope's tabulated quadrupole moment Q (Stone, IAEA, INDC(NDS)-0833, 2021, and for Bi arXiv:2503.19488). A site's number counts its element's sites in the structure's order. The gradients are calculated with harder PAW data than usual, which can change the gradients at elements other than Bi by about a tenth.", "Spin–orbit coupling is left out, which can move the gradients at and beside Bi. In our tests it moved some heavy elements' by next to nothing, and Bi's in Bi₂Se₃ by over half.", "The remaining notes are on the crystal's structure and ground state.", "Without spin–orbit coupling, the gap in r²SCAN+rVV10 of a compound of Pb, Bi or Po can be far wider than the real one, as it is in PbTe and Bi₂Te₃.", "With spin–orbit coupling a gap in r²SCAN+rVV10 is usually too narrow, so it needn't be nearer the real one than the gap without."], "caution": "Some of these results are doubtful; see the notes after them.", "structure": {"cell": {"a": 14.515, "b": 5.364, "c": 8.436, "beta": 125.01}, "sites": [["Ba", "4i", 0.3808, 0, 0.7336], ["Bi", "4i", 0.1113, 0, 0.8082], ["S", "2a", 0, 0, 0], ["S", "4i", 0.122, 0, 0.492], ["S", "4i", 0.3553, 0, 0.0918]], "relaxed_in": "r²SCAN+rVV10", "starting_structure": "a calculated one from the Alexandria database"}, "values": {"sites": {"Ba": {"Vzz_1e21_V_per_m2": 4.27, "asymmetry": 0.33, "isotope": "137Ba", "quadrupole_coupling_size_MHz": 24.3, "highest_NQR_line_MHz": 12.4}, "Bi": {"Vzz_1e21_V_per_m2": 17.0, "asymmetry": 0.4, "Vzz_axis": "towards a neighbouring S", "isotope": "209Bi", "quadrupole_coupling_size_MHz": 173, "highest_NQR_line_MHz": 28.5}, "S1": {"Vzz_1e21_V_per_m2": 8.83, "asymmetry": 0.2, "isotope": "33S", "quadrupole_coupling_size_MHz": 14.8, "highest_NQR_line_MHz": 7.46}, "S2": {"Vzz_1e21_V_per_m2": -5.22, "asymmetry": 0.64, "isotope": "33S", "quadrupole_coupling_size_MHz": 8.75, "highest_NQR_line_MHz": 4.66}, "S3": {"Vzz_1e21_V_per_m2": -6.58, "asymmetry": 0.94, "isotope": "33S", "quadrupole_coupling_size_MHz": 11.0, "highest_NQR_line_MHz": 6.28}}}, "ground_state": {"method": "r²SCAN+rVV10", "program": "dft", "energy_above_hull_meV_per_atom": 90, "magnetic_order": "none"}, "notes_on_the_results": {"notes": ["By Löwdin's projections, Bi's p orbital along the axis of Vzz holds 0.68 electrons, and the two across it 0.72 each on average. These counts move charge from anions to cations, so they compare only between sites with like neighbours, and to about 0.03 electron. In our tests an imbalance of under 0.2 electron followed the gradient poorly.", "Where the asymmetry is near 1, Vzz's sign and axis say little."]}, "run_times": {"this_property": ["r²SCAN+rVV10 single point with electric field gradients (9 atoms, 180 k-points, 800 eV cutoff): 26 s on 16 vCPUs (AMD EPYC).", "r²SCAN+rVV10 single point (9 atoms, 180 k-points): 11 s on 16 vCPUs (AMD EPYC).", "Together these used 9.9 vCPU-minutes."]}}